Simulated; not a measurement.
{"formula": "Mn3Cr3Sb2O16", "space_group": "Cm", "property": "magnetic ordering temperature, exchange couplings and magnons", "method": {"name": "r²SCAN+U (U = 1.7 eV on Mn and 1 eV on Cr) fit to collinear orders' energies, with a classical Monte Carlo", "program": "The DFT code and UppASD 6.0.2", "known_error": "On oxides and fluorides with a U it was mostly too low, and came within a quarter of the measured ordering temperature for 7 of 9 in our first test but only 1 of 11 in a second, where it gave 0.1 to 2 times the measured one, and it was far too high for a ferromagnetic iodide."}, "notes": ["These values belong to the calculated collinear order, which may well not be the real one, and another order would have others.", "The couplings are from the energies of collinear orders, with the relaxed crystal held. 24 runs were made, in cells of up to 48 atoms. The k-meshes have 80 to 160 points.", "The Curie–Weiss temperature is much rougher than an ordering temperature, and can have the wrong sign where couplings compete.", "A coupling's neighbours are the number of such pairs that an atom of its first site has, on average.", "With a U the couplings and magnons may still be too strong. Classical spins order too low, which can hide that in the temperature.", "An element's sites are numbered as they come in the structure.", "The values leave out spin–orbit coupling.", "The remaining notes are on the crystal's structure and ground state.", "In our tests on oxides, the gap in r²SCAN with a U missed measured ones by 0.5 eV on average, and was about as often too wide as too narrow.", "r²SCAN+U can choose the wrong magnetic order, or give one to a crystal that really has none."], "caution": "Some of these results are doubtful; see the notes after them.", "structure": {"cell": {"a": 10.054, "b": 5.785, "c": 9.126, "beta": 91.18}, "sites": [["Mn", "2a", 0, 0, 0], ["Mn", "4b", 0.0867, 0.2519, 0.496], ["Cr", "2a", 0.3395, 0, 0.4953], ["Cr", "4b", 0.2534, 0.2552, 0.9932], ["Sb", "2a", 0.5021, 0, 0.2172], ["Sb", "2a", 0.8371, 0, 0.7165], ["O", "2a", 0.0059, 0, 0.6073], ["O", "2a", 0.1645, 0, 0.3985], ["O", "2a", 0.1682, 0, 0.9082], ["O", "2a", 0.3343, 0, 0.1104], ["O", "2a", 0.511, 0, 0.6003], ["O", "2a", 0.6523, 0, 0.3752], ["O", "2a", 0.6905, 0, 0.8662], ["O", "2a", 0.8406, 0, 0.1019], ["O", "4b", 0.0863, 0.2492, 0.1081], ["O", "4b", 0.2521, 0.2469, 0.6092], ["O", "4b", 0.4133, 0.2819, 0.8732], ["O", "4b", 0.4348, 0.2243, 0.3712]], "relaxed_in": "r²SCAN+U (U = 1.7 eV on Mn and 1 eV on Cr)", "starting_structure": "a calculated one from the Materials Project"}, "values": {"mean_field_temperature_K": 504, "curie_weiss_temperature_K": 280, "model_keeps_the_order": true, "magnon_bandwidth_meV": 214, "mean_spins_with_what_they_induce_μB": {"Mn1": 3.0, "Mn2": 3.0, "Cr1": 3.0, "Cr2": 2.5}, "chief_couplings": [{"pair": "Cr2–Cr2", "distance_Å": 2.83, "neighbours": 1, "J_meV": -7.1}, {"pair": "Cr2–Cr2", "distance_Å": 2.95, "neighbours": 1, "J_meV": 117.8}, {"pair": "Mn1–Cr2", "distance_Å": 2.85, "neighbours": 2, "J_meV": 11.9}, {"pair": "Mn1–Cr2", "distance_Å": 2.95, "neighbours": 2, "J_meV": 17.3}, {"pair": "Mn2–Mn2", "distance_Å": 2.87, "neighbours": 1, "J_meV": 13.5}, {"pair": "Mn2–Mn2", "distance_Å": 2.91, "neighbours": 1, "J_meV": 6.0}, {"pair": "Mn2–Cr1", "distance_Å": 2.87, "neighbours": 1, "J_meV": 16.1}, {"pair": "Mn2–Cr1", "distance_Å": 2.93, "neighbours": 1, "J_meV": 6.9}, {"pair": "Mn2–Cr2", "distance_Å": 4.81, "neighbours": 1, "J_meV": 2.2}]}, "ground_state": {"method": "r²SCAN+U", "program": "dft", "energy_above_hull_meV_per_atom": 88, "magnetic_order": "ferromagnetic", "kind_of_order_is_decided_in_this_method": false}, "notes_on_the_results": {"notes": ["They are fitted to E = −Σ J e·e over pairs of unit vectors, so a positive J favours parallel spins. There are 16 couplings, out to 5.0 Å, which take in those of longer bonds. Of the couplings, 7 are too small to tell from none, and taken as none. The fit has no separate term for 2 bonds within that reach, the shortest at 5.02 Å, so their couplings are either missing or taken in by others. The fit misses the energies by 0.91 meV per spin, where those energies span 70 meV per spin. So large a misfit could hide weak couplings that matter, so the results are rough. In this method it is a metal, whose couplings can reach much further than these cells show, so the fit is rougher than an insulator's.", "All of one atom's couplings add up to: Mn1 +58.3, Mn2 +44.7, Cr1 +45.9, Cr2 +142 meV.", "In the model this order is stable against every small turn, so no spiral, canting or other order lies lower.", "In one direction its order has next to no stiffness, since its layers or chains are hardly coupled or since couplings cancel, and a lone layer or chain of such spins never quite orders. So the Monte Carlo's figure is only an estimate: the temperature at which the order spreads across the finite sample that was simulated, or across one of its layers. Whether and where the real crystal orders would depend on its anisotropy and on quantum fluctuations, which are left out.", "The magnons are from linear spin-wave theory without anisotropy, and some spins twist almost freely, at least in one direction, so no stiffness is given for the long waves. The higher magnons would be broadened by the electrons' spin flips.", "With the same couplings, quantum spins that all had one S would have mean-field and Curie–Weiss temperatures (S + 1)/S times as large as these classical ones. But the model's moments differ in size, and if the real spins do too, no such factor holds.", "The remaining notes are on the crystal's structure and ground state.", "The magnetic order is undecided, since the lowest states are too close to rank with confidence."]}, "run_times": {"this_property": ["r²SCAN+U single point, 24 runs (spin-polarised): from 35 s (24 atoms, 160 k-points) to 2.6 min (48 atoms, 96 k-points) on 16 vCPUs (AMD EPYC), summing to 32 min.", "UppASD, classical Heisenberg Monte Carlo temperature scan with the model's ground state and spin waves (6 spins and 14 couplings per cell, supercells of some thousands of spins): 66 s on 16 vCPUs (AMD EPYC).", "Together these used 8.9 vCPU-hours."]}}